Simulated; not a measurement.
{"formula": "La2InTe", "space_group": "Pmmm", "property": "relaxed structure and formation energy", "method": {"name": "r²SCAN+rVV10", "program": "dft"}, "notes": ["A learned potential took the relaxation's first steps, and DFT finished it. No distortion of lower symmetry was looked for, except any that an order of spins or orbitals brings, so the crystal may be unstable against one.", "The values with spin–orbit coupling rest on a further run, with no atom moved. All the others leave it out.", "The hull is built from a list of measured and predicted phases of these elements, in the same method. Most of those were relaxed by a learned potential and then loosely by DFT, which in a few left the potential's cell as it was.", "The states at the Fermi level are averaged over about 0.1 eV.", "A label such as La1 counts that element's sites, in the structure's order.", "The formation energy is relative to double hcp La, fcc In and trigonal Te."], "structure": {"cell": {"a": 4.402, "b": 4.8, "c": 6.513}, "sites": [["La", "1a", 0, 0, 0], ["La", "1h", 0.5, 0.5, 0.5], ["In", "1c", 0, 0, 0.5], ["Te", "1f", 0.5, 0.5, 0]], "relaxed_in": "r²SCAN+rVV10", "before_relaxation": {"source": "a calculated one from the Alexandria database", "space_group": "Pmmm", "cell": {"a": 4.348, "b": 4.876, "c": 6.534}, "sites": [["La", "1a", 0, 0, 0], ["La", "1h", 0.5, 0.5, 0.5], ["In", "1c", 0, 0, 0.5], ["Te", "1f", 0.5, 0.5, 0]]}}, "values": {"formation_energy_eV_per_atom": -1.157, "energy_above_hull_meV_per_atom": 102, "cohesive_energy_eV_per_atom": 4.56, "band_gap_eV": 0.0, "states_at_fermi_level_per_eV_per_atom": 0.69, "unenhanced_sommerfeld_coefficient_mJ_per_K2_per_mol_of_atoms": 1.62, "density_g_per_cm3": 6.28, "volume_Å3_per_atom": 34.4, "magnetic_order": "none", "formation_energy_with_spin_orbit_eV_per_atom": -1.158, "band_gap_with_spin_orbit_eV": 0.0, "states_at_fermi_level_with_spin_orbit_per_eV_per_atom": 0.69, "dimensions_of_bonding": 3, "is_polar": false, "nearest_neighbours_Å": {"La–In": 3.26, "La–Te": 3.26}, "neighbours": {"La1": "4 Te at 3.26 Å and 2 In at 3.26 Å", "La2": "4 In at 3.26 Å and 2 Te at 3.26 Å", "In": "6 La at 3.26 Å [octahedron, angles 85 to 95°]", "Te": "6 La at 3.26 Å [TeLa₆ octahedron, angles 85 to 95°]"}, "lowest_mixture_of_other_formulas": [{"formula": "La4InTe3", "space_group": "I4/mmm", "share_of_atoms": 0.667, "formation_energy_eV_per_atom": -1.556, "structure_is_from": "Alexandria"}, {"formula": "LaIn", "space_group": "I4/mmm", "share_of_atoms": 0.333, "formation_energy_eV_per_atom": -0.664, "structure_is_from": "our own calculations"}], "energy_above_that_mixture_meV_per_atom": 102}, "notes_on_the_results": {"notes": ["Through its 4 Te, La1 shares edges with 4 La, and corners with 12 La (La–Te–La 90 to 180°). Through its 2 Te, La2 shares corners with 10 La (La–Te–La 90 to 180°). That count leaves out In.", "Another structure of this formula, one from Alexandria in space group Cmcm, lies 93 meV per atom below the crystal. That structure has a formation energy of −1.249 eV per atom and 33.3 Å³ per atom, and is listed with 8 atoms in its primitive cell. On its own mesh of k-points, that structure's gap is zero in r²SCAN+rVV10.", "No lower state came from starting with parallel or opposed spins. The first, coarse run had moments, which died in the relaxation."], "on_the_method": {"known_error": "On compounds with a large volume per atom in our tests, it missed measured formation enthalpies by 0.06 eV per atom and volumes by 1.7% on average. Its competing phases and elements may have used any of our builds. Put on one zero, their energies agreed within 0.13 meV per atom in nine of ten, but about one magnetic run in fifty ended in another state."}}, "run_times": {"relaxation_and_ground_state": ["The learned potential PET-MAD, first guess at the structure, which DFT may not use (4 atoms): 8 s on 4 vCPUs (AMD EPYC).", "r²SCAN+rVV10 single point, 11 runs: from 8 s (4 atoms, 240 k-points, light settings) to 29 s (8 atoms, 120 k-points, spin-polarised, light settings) on 4 vCPUs (Intel Xeon), summing to 3.1 min.", "r²SCAN+rVV10 relaxation, 3 runs (4 atoms): from 26 s (1,540 k-points, 5 steps) to 33 s (280 k-points, spin-polarised, 13 steps) on 16 vCPUs (Intel Xeon), summing to 90 s.", "r²SCAN+rVV10 single point with band energies (4 atoms, 288 k-points, bands at 284 k-points): 12 s on 16 vCPUs (Intel Xeon).", "r²SCAN+rVV10 single point with density of states (4 atoms, 1,274 k-points): 20 s on 16 vCPUs (Intel Xeon).", "r²SCAN+rVV10+SOC single point with density of states (4 atoms, 1,274 k-points): 32 s on 16 vCPUs (Intel Xeon).", "Together these used 54 vCPU-minutes."]}}